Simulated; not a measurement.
{"formula": "Cs3CrO4", "space_group": "C2", "property": "magnetic ground state among collinear orders", "method": {"name": "r²SCAN+U (U = 1 eV on Cr)", "program": "dft", "known_error": "On oxides and halides with a U in our tests, it told rightly whether a magnet has a net moment or is an antiferromagnet in 158 of 184, missed measured ordered moments by 0.3 μB on average, and gave an order to 10 of 11 that really have none. Its competing phases and elements may have used any of our builds. Put on one zero, their energies agreed within 0.13 meV per atom in nine of ten, but about one magnetic run in fifty ended in another state."}, "notes": ["The moments are spins alone, and a site's is that within a sphere whose radius is about 0.4 of its atom's shortest bond.", "With a U, an order of the d orbitals can distort a crystal far more than it really does."], "caution": "Some of these results are doubtful; see the notes after them.", "structure": {"cell": {"a": 10.853, "b": 6.745, "c": 6.333, "beta": 125.19}, "sites": [["Cs", "2a", 0, 0, 0], ["Cs", "4c", 0.239, 0.4921, 0.244], ["Cr", "2b", 0, 0.5378, 0.5], ["O", "4c", 0.0036, 0.6841, 0.7234], ["O", "4c", 0.1607, 0.4003, 0.6439]], "relaxed_in": "r²SCAN+U (U = 1 eV on Cr)", "starting_structure": "a calculated one from the Alexandria database"}, "values": {"magnetic_order": "ferromagnetic", "kind_of_order_is_decided_in_this_method": false, "net_moment_μB_per_formula_unit": 1.0, "magnetisation_T": 0.062, "site_moments_μB": {"Cr": 0.78}, "list_of_orders": [{"order": "parallel spins", "energy_meV_per_magnetic_atom": 0}, {"order": "spins opposed in none of the Cr–Cr pairs at 6.33 Å and half at 6.39 Å", "energy_meV_per_magnetic_atom": 0.0}, {"order": "spins opposed in none of the Cr–Cr pairs at 6.33 Å and all at 6.39 Å", "energy_meV_per_magnetic_atom": 0.2}, {"order": "spins opposed in all of the Cr–Cr pairs at 6.33 Å and none at 6.39 Å", "energy_meV_per_magnetic_atom": 0.3}]}, "ground_state": {"method": "r²SCAN+U", "program": "dft", "energy_above_hull_meV_per_atom": 33}, "notes_on_the_results": {"notes": ["By their coarse meshes of k-points, the list's energies can be several meV off.", "The lowest orders that were compared lie within 1 meV per magnetic atom of each other, so in this method the crystal would order only below about 10 K, if at all, unless other pairs of spins couple more strongly.", "The crystal's relaxation began in space group Imm2 with 8 atoms in the primitive cell, and didn't keep that symmetry.", "The crystal lies 33 meV per atom above another structure of this formula, one built by analogy with a form of Cs₃VO₄, in space group Pnma.", "The magnetic order is undecided, since the lowest states are too close to rank with confidence. One of them has opposed spins and no net moment, and the values are for another.", "This is the lowest state found from seven collinear starts. The list's distances and energies, per Cr, are from rougher runs with fewer k-points, on the structure relaxed from parallel spins. With the full k-points, and relaxed only where that promised a gain, the best other state lies within 0.1 meV per Cr of it. The gap depends on the order: in r²SCAN+U and on the same k-points, another state, with opposed spins and no net moment, has a gap that is 0.09 eV wider. In the rougher runs, an opposed order at +0.3 meV per Cr has a gap in r²SCAN+U that is 0.15 eV wider than parallel spins'. The list leaves out further states, from +0.5 up.", "The electrons with a U may settle in several states, and this is the lowest that a search found in this cell. The orbitals with a U have less symmetry than the starting structure, and the atoms were free to follow.", "In our tests on oxides of tetravalent or pentavalent Cr, so narrow a gap in r²SCAN with a U was typically a quarter of HSE06's. So it may be several times too narrow, though the only one that we could set against measurement was too wide."]}}